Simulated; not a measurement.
{"formula": "Bi14PdBr16", "space_group": "P-1", "property": "refractive index and optical absorption", "method": {"name": "r²SCAN with spin–orbit coupling, by independent particles, with the shift that would give HSE06's gap without the coupling, and without excitons, local fields or phonons", "program": "dft", "known_error": "In our tests it missed 15 measured gaps of compounds of Tl, Pb or Bi by 0.4 eV on average, mostly too low, and eight refractive indices were 4% too high."}, "notes": ["Each transition is smeared by 0.1 eV, which limits how well an onset is placed.", "The onsets share the error of HSE06's gap. In our tests on nine compounds of Pd, Pt or Ir without moments, none an oxide, fluoride or chloride, HSE06 missed the measured gap by 0.3 eV on average, either way.", "The remaining notes are on the crystal's structure and ground state.", "Without spin–orbit coupling, the gap in r²SCAN+rVV10 of a compound of Pb, Bi or Po can be far wider than the real one, as it is in PbTe and Bi₂Te₃.", "With spin–orbit coupling a gap in r²SCAN+rVV10 is usually too narrow, so it needn't be nearer the real one than the gap without."], "caution": "Some of these results are doubtful; see the notes after them.", "values": {"refractive_index_at_long_wavelengths": 2.85, "electronic_permittivity": 8.1, "refractive_index_at_589_nm": 3.51, "refractive_index_at_589_nm_by_polarisation": {"at 41° from a": 3.23, "at 30° from c": 3.59, "at 49° from a": 3.73}, "birefringence_at_long_wavelengths": 0.152, "birefringence_at_589_nm": 0.501, "abbe_number": null, "onset_of_direct_absorption_at_1_per_μm_eV": 1.38, "onset_above_band_gap_eV": 0.2, "onset_of_direct_absorption_at_10_per_μm_eV": 2.03, "direct_absorption_at_589_nm_per_μm": 15, "efficiency_of_an_ideal_solar_cell_0.5_μm_thick_by_direct_absorption_percent": 27.6}, "structure": {"cell": {"a": 10.794, "b": 10.954, "c": 11.129, "alpha": 118.42, "beta": 108.94, "gamma": 91.59}, "sites": [["Bi", "2i", 0.0001, 0.8112, 0.699], ["Bi", "2i", 0, 0.3056, 0.0927], ["Bi", "2i", 0.1546, 0.9389, 0.236], ["Bi", "2i", 0.1556, 0.1248, 0.8945], ["Bi", "2i", 0.2538, 0.9022, 0.9875], ["Bi", "2i", 0.351, 0.3937, 0.7857], ["Bi", "2i", 0.3751, 0.6596, 0.5256], ["Pd", "1a", 0, 0, 0], ["Br", "2i", 0.1288, 0.6733, 0.3637], ["Br", "2i", 0.1688, 0.1374, 0.6001], ["Br", "2i", 0.2056, 0.515, 0.6165], ["Br", "2i", 0.205, 0.4743, 0.9618], ["Br", "2i", 0.3684, 0.3752, 0.2928], ["Br", "2i", 0.4213, 0.9249, 0.7734], ["Br", "2i", 0.4943, 0.2141, 0.5792], ["Br", "2i", 0.4948, 0.3026, 0.9839]], "relaxed_in": "r²SCAN+rVV10", "starting_structure": "a measured one from the Crystallography Open Database"}, "ground_state": {"method": "r²SCAN+rVV10", "program": "dft", "energy_above_hull_meV_per_atom": 17, "magnetic_order": "none"}, "notes_on_the_results": {"notes": ["Every transition is moved up by 0.27 eV, which without the coupling would make the least direct gap 1.55 eV, as in HSE06. The coupling narrows r²SCAN's least direct gap by 0.36 eV, to 0.92 eV, which the shift makes 1.19 eV. It narrows r²SCAN's band gap by 0.37 eV, and the same change turns the 1.55 eV in HSE06 into 1.18 eV.", "The absorption at 589 nm is rough: near that height above the edge, a sum on this k-mesh without the coupling is up to 50% off the converged absorption. The absorption that is given below without the coupling is the converged one.", "The polarisations' onsets lie close together: their spread, from where one reaches 1 per μm to where all do, is 0.08 eV.", "Up to 8 eV, the mean ε₂, smoothed by 0.1 eV, has a peak of 9.3 at 3.2 eV.", "Light of 589 nm lies above the direct gap, so the index there is the real part of a complex one, which we haven't tested and which can change fast with the wavelength. The mean index doesn't rise from 656 nm to 486, where it is 3.36 and 3.27, so it has no Abbe number.", "Sunlight (AM1.5G) offers 41.1 mA/cm² above the band gap of 1.18 eV, of which a film 500 nm thick on a mirror, with no reflection at its front, absorbs 34.1. With only the radiative loss of a perfect absorber with that gap, a film's efficiency would be 27.6%.", "Without the coupling, by the same functional and shift, absorption would reach 1 per μm at 1.63 eV, which is 0.08 eV above its band gap of 1.55 eV; the spread between polarisations would be 0.19 eV; at 589 nm the absorption would be 10 per μm and the index 3.28; a film's efficiency would be 28.8%.", "The remaining notes are on the crystal's structure and ground state.", "The ground state's band edges weren't searched for again with spin–orbit coupling, so its gap with that may be too wide."]}, "run_times": {"this_property": ["r²SCAN single point, 2 runs (31 atoms): 13 s (12 k-points) and 28 s (48 k-points) on 16 vCPUs (AMD EPYC).", "r²SCAN single point with band energies, 3 runs (31 atoms, 12 k-points): from 21 s (bands at 15 k-points) to 46 s (bands at 79 k-points) on 16 vCPUs (AMD EPYC), summing to 1.8 min.", "HSE06 single point with band energies (31 atoms, 8 k-points, bands at 4 k-points): 59 s on 32 vCPUs (AMD EPYC).", "r²SCAN+SOC single point with band energies (31 atoms, 12 k-points, with a search for the band edges over many further k-points): 77 s on 16 vCPUs (AMD EPYC).", "r²SCAN+SOC single point with independent-particle optics (31 atoms, 8 k-points, 64-point k-mesh for the optics, 714 bands): 8.5 min on 16 vCPUs (AMD EPYC).", "r²SCAN single point with independent-particle optics, 2 runs (31 atoms, 357 bands): 1.9 min (8 k-points, 64-point k-mesh for the optics) and 2.3 min (3×3×3 k-mesh, k·p interpolation between the k-points) on 16 vCPUs (AMD EPYC).", "Together these used 4.9 vCPU-hours."]}}